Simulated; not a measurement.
{"material": "Pnma GeSe(001) on C2/c BiVO₄(010)", "family": "junctions of semiconductors and insulators", "design": {"substrate": "BiVO4", "film": "GeSe", "fit": 1}, "method": "One abrupt interface between two stoichiometric slabs in vacuum, at 0 K, with the film strained to the substrate. Indices are on the axes of each space group's standard setting. Each crystal was relaxed beforehand in r²SCAN+rVV10 in VASP. The learned potential PET-MAD ranked its faces and endings, and with D3 chose the arrangement, and but for magnetic metals and some other magnets set the film's thinning and inner displacements and each slab's far face, which DFT holds as they are. r²SCAN+rVV10 in our DFT code (PAW, 480 eV, dipole correction) relaxed up to 6 Å on each side of the interface, and the same atoms of each slab alone, for up to three pairs of endings. The values are those of the pair with the highest work of separation less the cost of its two cuts, which is the potential's less what the bare slabs gain in DFT. Band edges are those of the unstrained bulk crystals in HSE06, plus any spin–orbit shift, lined up by the atoms' potentials in each slab's middle, and followed to the interface along any field there. The spin–orbit shifts of BiVO₄ are HSE06's own, on that build. They're how far the whole zone's edges move, against the mean potential, when the coupling is turned on. The spin–orbit shifts of GeSe are from r²SCAN in VASP.", "check_against_measurements": {"summary": "The valence offsets were compared with published measurements on 103 pairs, whatever face was measured, and the conduction offsets on 40, many of them derived from measured gaps. They were 0.91 and 0.93 eV off (root mean square). Half of the valence offsets were within 0.38 eV, but 19 missed by over 1 eV, and the worst by 3.9 eV. Sorted afterwards, those with a face that is said to be made neutral by a partly filled plane, or with a warning of a field, did no better than predicting no change, and those with a gap of over 6 eV were about 1.2 eV off. The work and the dipole are unchecked. About a fifth of the library was added after this comparison: most of its magnets, ordered alloys and semimetals, every crystal of over 24 atoms, and those with Pr, Nd or a noble gas.", "properties": {"valence offset": {"bar": "missed, with a mean error in a change of 0.92 eV, against a bar of 0.35 and 1.76 for predicting no change", "least_change_taken_as_resolved": "0.95 eV"}, "conduction offset": {"bar": "missed, with a mean error in a change of 0.70 eV, against a bar of 0.35 and 1.42 for predicting no change", "least_change_taken_as_resolved": "0.95 eV"}}}, "known_limit": "Our DFT code often warns that a k-mesh, which is shifted off Γ, lacks the crystal's symmetry. For 107 bulk crystals with that warning, the HSE06 gaps were within 0.1 eV of VASP's. Its effect on the slabs is untested.", "warnings": ["Nothing tests how far the two crystals would react in time, or whether this interface could be grown. Other faces, endings or oxygen contents can give very different values."], "caution": "Some of these results are doubtful; see the notes after them.", "substrate": {"formula": "BiVO4", "space_group": "C2/c", "lattice_lengths_A": [7.231, 11.564, 5.11], "face": "(010)", "cells_in_the_ending": 1, "outer_planes_before_relaxing": "O₂, BiV at 0.9 Å, O₂ at 1.8 Å, O₂ at 2.9 Å", "on_the_relaxed_bare_face": "each element's outermost atom lies at a depth of 0.0 Å for O, 1.0 Å for V and 1.0 Å for Bi", "hse06_gap_eV": 3.01, "r2scan_rvv10_gap_without_spin_orbit_coupling_eV": 2.34, "spin_orbit_coupling_included": true, "bare_ionisation_energy_eV": 7.89, "bare_electron_affinity_eV": 4.88}, "film": {"formula": "GeSe", "space_group": "Pnma", "lattice_lengths_A": [10.904, 3.785, 4.571], "face": "(001)", "cells_in_the_ending": 1, "outer_planes_before_relaxing": "Ge, Se₂ at 1.8 Å, Ge at 2.3 Å", "on_the_relaxed_bare_face": "each element's outermost atom lies at a depth of 0.0 Å for Ge and 1.3 Å for Se", "note": "The lattice lengths are the unstrained crystal's, and the bare levels the strained film's.", "hse06_gap_eV": 1.33, "r2scan_rvv10_gap_without_spin_orbit_coupling_eV": 1.04, "spin_orbit_coupling_included": true, "bare_ionisation_energy_eV": 4.87, "bare_electron_affinity_eV": 3.54}, "fit": "2 cells of GeSe(001) on 3 of BiVO₄(010), with [010] along [102], in 78.5 Å² and 224 atoms; the film is strained by −0.5% and −4.5% in the plane and +3.6% along its normal", "values": {"valence_offset_eV": 2.45, "conduction_offset_eV": 0.77, "work_of_separation_J_per_m2": 0.35, "shortest_distance_across_A": 2.03, "interface_dipole_eV": -0.58, "alignment": "staggered (type II), with the lower conduction edge in BiVO₄ and the higher valence edge in GeSe"}, "standard_errors": {}, "definitions": {"valence_offset_eV": "The film's valence edge less the substrate's.", "conduction_offset_eV": "The film's conduction edge less the substrate's.", "work_of_separation_J_per_m2": "The energy to part the interface into two relaxed slabs, with the film still strained.", "shortest_distance_across_A": "The shortest distance between an atom of the substrate and one of the film.", "interface_dipole_eV": "How far joining raises the film's levels against the substrate's, from where a common vacuum level puts them."}, "search": ["the learned potential PET-MAD, with D3's dispersion, relaxed 32 placings of 2 pairs of endings, and has a work of separation of 0.39 J/m² for this one", "BiVO₄ ends, before relaxing and in one cell of its face, in O₂, BiV at 0.9 Å, O₂ at 1.8 Å, O₂ at 2.9 Å", "GeSe ends, before relaxing and in one cell of its face, in Ge, Se₂ at 1.8 Å, Ge at 2.3 Å"], "other_endings": ["in the same DFT with BiVO₄ ending in another arrangement of the same planes, which ranks 0.05 J/m² behind: valence offset +2.43 eV, conduction offset +0.75 eV, dipole −0.59 eV and work of separation 0.30 J/m², with a bare ionisation energy of 7.89 eV for BiVO₄ and Ge–O nearest across (its joined cell's furthest atom, of Ge, moved 1.05 Å)"], "bonding": "shortest distance across 2.03 Å (Ge–O, the film's atom first); contacts within 1.17 times their covalent radii and 0.7 Å of both atoms' shortest: Ge–O 1.3 per nm² at 2.03 Å, Ge–Bi 1.3 per nm² at 3.01 Å", "structure": {"cell_A": [[5.112, 5.118, 0.0], [-10.219, 5.118, 0.0], [0.0, 0.0, 60.48]], "symbols": "O O V Bi O O O O Bi V O O O O V Bi O O O O Bi V O O O O V Bi O O O O Bi V O O O O V Bi O O O O Bi V O O O O V Bi O O O O Bi V O O O O V Bi O O O O Bi V O O O O V Bi O O O O Bi V O O O O V Bi O O O O Bi V O O O O V Bi O O O O Bi V O O O O V Bi O O O O Bi V O O O O V Bi O O O O Bi V O O O O V Bi O O O O Bi V O O Ge Se Se Ge Ge Se Se Ge Ge Se Se Ge Ge Se Se Ge Ge Se Se Ge Ge Se Se Ge Ge Se Se Ge Ge Se Se Ge Ge Se Se Ge Ge Se Se Ge Ge Se Se Ge Ge Se Se Ge Ge Se Se Ge Ge Se Se Ge Ge Se Se Ge Ge Se Se Ge Ge Se Se Ge Ge Se Se Ge Ge Se Se Ge Ge Se Se Ge", "substrate_atoms": 144, "positions_from_the_learned_potential_A": [[-2.7, 6.94, 6.52], [-4.99, 8.45, 6.55], [-3.83, 7.68, 7.48], [-6.38, 5.1, 7.51], [-4.66, 6.35, 8.36], [-3.0, 8.99, 8.38], [-5.63, 3.86, 9.32], [-2.03, 6.38, 9.32], [-3.83, 5.12, 10.22], [-1.28, 7.68, 10.22], [-2.51, 8.36, 11.17], [-0.04, 6.99, 11.16], [-5.11, 4.39, 12.25], [-2.55, 5.84, 12.25], [-6.39, 5.12, 13.17], [-3.83, 7.68, 13.17], [-7.1, 3.85, 14.09], [-0.56, 6.39, 14.09], [-3.12, 6.39, 15.16], [-4.54, 8.96, 15.16], [-1.28, 7.68, 16.08], [-3.83, 5.12, 16.08], [-5.11, 5.84, 17.0], [-7.66, 4.39, 17.0], [-2.55, 6.95, 18.04], [-5.11, 8.4, 18.04], [-3.83, 7.68, 18.95], [-6.39, 5.12, 18.96], [-4.54, 6.41, 19.87], [-3.12, 8.95, 19.87], [-5.67, 3.83, 20.94], [-1.99, 6.41, 20.94], [-3.83, 5.12, 21.86], [-1.28, 7.68, 21.86], [-2.55, 8.4, 22.78], [0.0, 6.95, 22.78], [-5.14, 4.41, 23.86], [-2.51, 5.79, 23.88], [-6.38, 5.11, 24.8], [-3.85, 7.68, 24.74], [-7.15, 3.82, 25.71], [-0.52, 6.43, 25.7], [-3.01, 6.41, 26.69], [-4.64, 8.94, 26.65], [-1.24, 7.62, 27.49], [-3.84, 5.11, 27.57], [-4.99, 5.89, 28.53], [-7.77, 4.32, 28.44], [-7.81, 6.94, 6.52], [0.12, 3.33, 6.55], [1.27, 2.56, 7.48], [3.84, 5.1, 7.51], [0.45, 1.23, 8.36], [2.11, 3.87, 8.38], [-5.63, 8.98, 9.32], [-7.14, 6.38, 9.32], [-8.94, 5.12, 10.22], [-6.39, 7.68, 10.22], [2.6, 3.25, 11.17], [-5.15, 6.99, 11.16], [-5.11, 9.51, 12.25], [-7.66, 5.84, 12.25], [3.83, 5.12, 13.17], [1.28, 2.56, 13.17], [3.12, 3.85, 14.09], [-5.67, 6.39, 14.09], [-8.23, 6.39, 15.16], [0.57, 3.85, 15.16], [-6.39, 7.68, 16.08], [-8.94, 5.12, 16.08], [0.0, 0.72, 17.0], [2.56, 4.39, 17.0], [-7.66, 6.95, 18.04], [0.0, 3.28, 18.04], [1.28, 2.56, 18.95], [3.83, 5.12, 18.96], [0.57, 1.29, 19.87], [1.99, 3.83, 19.87], [-5.67, 8.95, 20.94], [-7.1, 6.41, 20.94], [-8.94, 5.12, 21.86], [-6.39, 7.68, 21.86], [2.56, 3.28, 22.78], [-5.11, 6.95, 22.78], [-5.13, 9.54, 23.89], [-7.62, 5.82, 23.88], [3.84, 5.12, 24.83], [1.29, 2.56, 24.76], [3.07, 3.85, 25.71], [-5.63, 6.39, 25.71], [-8.14, 6.42, 26.67], [0.46, 3.84, 26.68], [-6.37, 7.59, 27.6], [-8.9, 5.08, 27.5], [0.18, 0.66, 28.63], [2.42, 4.43, 28.54], [-2.7, 1.82, 6.52], [-4.99, 3.33, 6.55], [-3.84, 2.56, 7.48], [-1.27, 5.1, 7.51], [0.45, 6.35, 8.36], [-3.0, 3.87, 8.38], [-0.52, 3.86, 9.32], [-2.04, 1.26, 9.32], [1.28, 5.12, 10.22], [-1.28, 2.56, 10.22], [-2.51, 3.25, 11.17], [-0.04, 1.87, 11.16], [0.0, 4.39, 12.25], [2.56, 5.84, 12.25], [-1.28, 5.12, 13.17], [-3.83, 2.56, 13.17], [-1.99, 3.85, 14.09], [-0.56, 1.27, 14.09], [1.99, 6.39, 15.16], [-4.54, 3.85, 15.16], [-1.28, 2.56, 16.08], [1.28, 5.12, 16.08], [0.0, 5.84, 17.0], [-2.55, 4.39, 17.0], [-2.55, 1.84, 18.04], [-5.11, 3.28, 18.04], [-3.83, 2.56, 18.95], [-1.28, 5.12, 18.96], [0.57, 6.41, 19.87], [-3.12, 3.83, 19.87], [-0.56, 3.83, 20.94], [-1.99, 1.29, 20.94], [1.28, 5.12, 21.86], [-1.28, 2.56, 21.86], [-2.55, 3.28, 22.78], [0.0, 1.84, 22.78], [-0.04, 4.43, 23.88], [2.6, 5.83, 23.88], [-1.27, 5.12, 24.82], [-3.82, 2.55, 24.72], [-2.03, 3.81, 25.73], [-0.52, 1.29, 25.76], [2.08, 6.49, 26.7], [-4.66, 3.81, 26.68], [-1.32, 2.64, 27.5], [1.28, 5.15, 27.57], [0.1, 5.89, 28.51], [-2.69, 4.34, 28.51], [-4.15, 2.95, 53.96], [-2.15, 3.5, 52.56], [-3.18, 7.09, 52.64], [-0.33, 1.68, 52.04], [-1.6, 8.07, 50.93], [3.28, 5.75, 50.34], [-8.48, 4.72, 50.26], [-3.62, 2.41, 49.67], [-4.86, 8.77, 48.53], [-2.12, 3.47, 47.95], [-3.1, 7.02, 47.81], [-0.35, 1.71, 47.32], [-1.63, 8.11, 46.08], [3.29, 5.74, 45.58], [-8.51, 4.74, 45.44], [-3.59, 2.38, 44.95], [-4.87, 8.77, 43.7], [-2.12, 3.47, 43.21], [-3.1, 7.02, 43.08], [-0.35, 1.71, 42.58], [-1.63, 8.11, 41.34], [3.29, 5.74, 40.84], [-8.51, 4.74, 40.71], [-3.59, 2.38, 40.22], [-4.87, 8.77, 38.97], [-2.12, 3.47, 38.48], [-3.1, 7.02, 38.34], [-0.35, 1.71, 37.85], [-1.63, 8.11, 36.6], [3.29, 5.74, 36.11], [-8.49, 4.74, 36.07], [-3.58, 2.39, 35.37], [-4.86, 8.81, 34.31], [-2.09, 3.47, 33.65], [-3.11, 7.01, 33.62], [-0.29, 1.69, 33.0], [-1.67, 8.11, 31.88], [3.22, 5.92, 31.25], [-8.59, 4.81, 31.45], [-5.47, 9.51, 29.97], [-1.59, 5.51, 53.96], [0.41, 6.06, 52.56], [-5.73, 4.53, 52.64], [2.23, 4.24, 52.04], [-4.15, 5.51, 50.93], [0.72, 3.19, 50.34], [-5.92, 7.28, 50.26], [-1.07, 4.97, 49.67], [-7.41, 6.21, 48.53], [0.44, 6.03, 47.95], [-5.66, 4.46, 47.81], [2.2, 4.27, 47.32], [-4.19, 5.55, 46.08], [0.73, 3.18, 45.58], [-5.95, 7.3, 45.44], [-1.04, 4.94, 44.95], [-7.43, 6.21, 43.7], [0.44, 6.03, 43.21], [-5.66, 4.46, 43.08], [2.2, 4.27, 42.58], [-4.19, 5.55, 41.34], [0.73, 3.18, 40.84], [-5.95, 7.3, 40.71], [-1.04, 4.94, 40.22], [-7.43, 6.21, 38.97], [0.44, 6.03, 38.48], [-5.66, 4.46, 38.34], [2.2, 4.27, 37.85], [-4.19, 5.55, 36.6], [0.73, 3.18, 36.11], [-5.95, 7.3, 35.98], [-1.02, 4.95, 35.37], [-7.42, 6.22, 34.23], [0.44, 6.04, 33.64], [-5.69, 4.4, 33.65], [2.24, 4.32, 32.98], [-4.26, 5.56, 31.89], [0.69, 3.26, 31.27], [-6.0, 7.36, 31.79], [-7.82, 6.8, 30.25]], "relaxed_positions_A": [[-2.7, 6.94, 6.52], [-4.99, 8.45, 6.55], [-3.83, 7.68, 7.48], [-6.38, 5.1, 7.51], [-4.66, 6.35, 8.36], [-3.0, 8.99, 8.38], [-5.63, 3.86, 9.32], [-2.03, 6.38, 9.32], [-3.83, 5.12, 10.22], [-1.28, 7.68, 10.22], [-2.51, 8.36, 11.17], [-0.04, 6.99, 11.16], [-5.11, 4.39, 12.25], [-2.55, 5.84, 12.25], [-6.39, 5.12, 13.17], [-3.83, 7.68, 13.17], [-7.1, 3.85, 14.09], [-0.56, 6.39, 14.09], [-3.12, 6.39, 15.16], [-4.54, 8.96, 15.16], [-1.28, 7.68, 16.08], [-3.83, 5.12, 16.08], [-5.11, 5.84, 17.0], [-7.66, 4.39, 17.0], [-2.55, 6.95, 18.04], [-5.11, 8.4, 18.04], [-3.83, 7.68, 18.95], [-6.39, 5.12, 18.96], [-4.54, 6.41, 19.87], [-3.12, 8.95, 19.87], [-5.67, 3.83, 20.94], [-1.99, 6.41, 20.94], [-3.83, 5.12, 21.86], [-1.28, 7.68, 21.86], [-2.55, 8.4, 22.78], [0.0, 6.95, 22.78], [-5.13, 4.4, 23.82], [-2.51, 5.8, 23.87], [-6.37, 5.1, 24.77], [-3.88, 7.69, 24.79], [-7.13, 3.79, 25.69], [-0.52, 6.42, 25.7], [-3.04, 6.46, 26.7], [-4.63, 9.0, 26.62], [-1.27, 7.67, 27.48], [-3.86, 5.14, 27.58], [-4.99, 5.87, 28.57], [-7.74, 4.29, 28.4], [-7.81, 6.94, 6.52], [0.12, 3.33, 6.55], [1.27, 2.56, 7.48], [3.84, 5.1, 7.51], [0.45, 1.23, 8.36], [2.11, 3.87, 8.38], [-5.63, 8.98, 9.32], [-7.14, 6.38, 9.32], [-8.94, 5.12, 10.22], [-6.39, 7.68, 10.22], [2.6, 3.25, 11.17], [-5.15, 6.99, 11.16], [-5.11, 9.51, 12.25], [-7.66, 5.84, 12.25], [3.83, 5.12, 13.17], [1.28, 2.56, 13.17], [3.12, 3.85, 14.09], [-5.67, 6.39, 14.09], [-8.23, 6.39, 15.16], [0.57, 3.85, 15.16], [-6.39, 7.68, 16.08], [-8.94, 5.12, 16.08], [0.0, 0.72, 17.0], [2.56, 4.39, 17.0], [-7.66, 6.95, 18.04], [0.0, 3.28, 18.04], [1.28, 2.56, 18.95], [3.83, 5.12, 18.96], [0.57, 1.29, 19.87], [1.99, 3.83, 19.87], [-5.67, 8.95, 20.94], [-7.1, 6.41, 20.94], [-8.94, 5.12, 21.86], [-6.39, 7.68, 21.86], [2.56, 3.28, 22.78], [-5.11, 6.95, 22.78], [-5.15, 9.54, 23.87], [-7.64, 5.81, 23.86], [3.83, 5.14, 24.8], [1.3, 2.56, 24.8], [3.05, 3.89, 25.69], [-5.64, 6.36, 25.67], [-8.17, 6.45, 26.69], [0.44, 3.84, 26.64], [-6.43, 7.64, 27.75], [-8.9, 5.09, 27.52], [0.18, 0.65, 28.66], [2.43, 4.36, 28.47], [-2.7, 1.82, 6.52], [-4.99, 3.33, 6.55], [-3.84, 2.56, 7.48], [-1.27, 5.1, 7.51], [0.45, 6.35, 8.36], [-3.0, 3.87, 8.38], [-0.52, 3.86, 9.32], [-2.04, 1.26, 9.32], [1.28, 5.12, 10.22], [-1.28, 2.56, 10.22], [-2.51, 3.25, 11.17], [-0.04, 1.87, 11.16], [0.0, 4.39, 12.25], [2.56, 5.84, 12.25], [-1.28, 5.12, 13.17], [-3.83, 2.56, 13.17], [-1.99, 3.85, 14.09], [-0.56, 1.27, 14.09], [1.99, 6.39, 15.16], [-4.54, 3.85, 15.16], [-1.28, 2.56, 16.08], [1.28, 5.12, 16.08], [0.0, 5.84, 17.0], [-2.55, 4.39, 17.0], [-2.55, 1.84, 18.04], [-5.11, 3.28, 18.04], [-3.83, 2.56, 18.95], [-1.28, 5.12, 18.96], [0.57, 6.41, 19.87], [-3.12, 3.83, 19.87], [-0.56, 3.83, 20.94], [-1.99, 1.29, 20.94], [1.28, 5.12, 21.86], [-1.28, 2.56, 21.86], [-2.55, 3.28, 22.78], [0.0, 1.84, 22.78], [-0.04, 4.42, 23.86], [2.58, 5.84, 23.85], [-1.27, 5.12, 24.8], [-3.83, 2.56, 24.75], [-2.04, 3.82, 25.72], [-0.55, 1.33, 25.73], [2.06, 6.51, 26.71], [-4.66, 3.84, 26.67], [-1.34, 2.66, 27.51], [1.27, 5.14, 27.55], [0.12, 5.83, 28.52], [-2.68, 4.35, 28.48], [-4.13, 2.94, 54.0], [-2.13, 3.49, 52.6], [-3.16, 7.07, 52.68], [-0.31, 1.67, 52.09], [-1.58, 8.05, 50.98], [3.29, 5.74, 50.39], [-8.46, 4.71, 50.31], [-3.61, 2.4, 49.72], [-4.84, 8.75, 48.58], [-2.1, 3.45, 48.0], [-3.08, 7.01, 47.86], [-0.34, 1.7, 47.36], [-1.61, 8.1, 46.12], [3.31, 5.73, 45.62], [-8.49, 4.73, 45.49], [-3.58, 2.36, 45.0], [-4.86, 8.75, 43.75], [-2.1, 3.45, 43.26], [-3.08, 7.01, 43.13], [-0.34, 1.7, 42.63], [-1.61, 8.1, 41.39], [3.31, 5.73, 40.89], [-8.49, 4.73, 40.75], [-3.58, 2.36, 40.26], [-4.86, 8.75, 39.01], [-2.1, 3.45, 38.53], [-3.08, 7.01, 38.39], [-0.34, 1.7, 37.89], [-1.61, 8.1, 36.65], [3.31, 5.73, 36.15], [-8.47, 4.72, 36.09], [-3.54, 2.36, 35.37], [-4.84, 8.82, 34.34], [-2.05, 3.43, 33.63], [-3.06, 6.99, 33.63], [-0.27, 1.68, 32.98], [-1.63, 8.08, 31.9], [3.21, 5.92, 31.2], [-8.59, 4.82, 31.46], [-5.46, 9.47, 30.01], [-1.58, 5.5, 54.0], [0.43, 6.05, 52.6], [-5.72, 4.51, 52.68], [2.24, 4.23, 52.09], [-4.14, 5.49, 50.98], [0.74, 3.18, 50.39], [-5.91, 7.26, 50.31], [-1.05, 4.96, 49.72], [-7.4, 6.19, 48.58], [0.45, 6.01, 48.0], [-5.64, 4.45, 47.86], [2.22, 4.26, 47.36], [-4.17, 5.54, 46.12], [0.75, 3.17, 45.62], [-5.94, 7.29, 45.49], [-1.02, 4.92, 45.0], [-7.41, 6.19, 43.75], [0.45, 6.01, 43.26], [-5.64, 4.45, 43.13], [2.22, 4.26, 42.63], [-4.17, 5.54, 41.39], [0.75, 3.17, 40.89], [-5.94, 7.29, 40.75], [-1.02, 4.92, 40.26], [-7.41, 6.19, 39.01], [0.45, 6.01, 38.53], [-5.64, 4.45, 38.39], [2.22, 4.26, 37.89], [-4.17, 5.54, 36.65], [0.75, 3.17, 36.15], [-5.93, 7.28, 35.99], [-0.99, 4.91, 35.38], [-7.43, 6.21, 34.28], [0.48, 6.01, 33.62], [-5.66, 4.38, 33.66], [2.26, 4.31, 32.94], [-4.25, 5.56, 31.91], [0.69, 3.26, 31.21], [-5.98, 7.41, 31.87], [-7.76, 6.83, 30.32]], "largest_force_eV_per_A": 0.026}, "notes_on_the_results": {"warnings": ["The calculated cell of GeSe differs in shape from its measured one by over 5%, so the fit and the strains may not be the real crystal's.", "The comparison with measurements had no search of the whole zone, and took every spin–orbit shift from r²SCAN, so it doesn't test how the edges of BiVO₄ are found here."]}, "run_times": ["structure search with the learned potential PET-MAD and D3 (224 atoms): 985 s on 16 vCPUs (AMD EPYC).", "r²SCAN+rVV10 potentials and edges of a bulk crystal in our DFT code, 2 runs (8 to 12 atoms): 7 s each on 16 vCPUs (AMD EPYC).", "HSE06 band edges of a bulk crystal in our DFT code, 2 runs (8 to 12 atoms): 10 to 14 s each on 16 vCPUs (AMD EPYC).", "r²SCAN+rVV10 relaxation of a slab in our DFT code, 5 runs (80 to 224 atoms): 68 to 1,178 s each on 16 vCPUs (AMD EPYC).", "r²SCAN+rVV10 single point of a slab in our DFT code, 5 runs (80 to 224 atoms): 80 to 542 s each on 16 vCPUs (AMD EPYC, Intel Xeon).", "HSE06 band edges of BiVO₄, at listed points and over the zone, in our DFT code (12 atoms): 19 s on 16 vCPUs (AMD EPYC).", "HSE06 band edges of BiVO₄ over the zone, without and with spin–orbit coupling, each started from r²SCAN, in our DFT code (12 atoms): 292 s on 16 vCPUs (Intel Xeon).", "HSE06 band edges of GeSe, at listed points and over the zone, in our DFT code (8 atoms): 22 s on 16 vCPUs (Intel Xeon)."]}